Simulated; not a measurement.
{"formula": "La3Pt8In", "space_group": "R3m", "property": "plasma frequency and Fermi velocity", "method": {"name": "r²SCAN", "program": "The DFT code and BoltzTraP2 26.3.1", "known_error": "In our tests on 28 metals, its plasma frequencies missed the measured ones by 13% in the median and were mostly too high, most of all in the magnets Fe and FeSn, at 1.7 and 2.6 times the measured."}, "notes": ["BoltzTraP2 interpolated the bands from 663 irreducible k-points. The sums over the Fermi surface are at 300 K, without spin–orbit coupling. The plasma frequency is Drude's, unscreened. All electrons are taken to have one mean free path λ, which isn't calculated. Correlations that make electrons heavier are left out."], "values": {"plasma_frequency_eV": 2.93, "rms_fermi_velocity_1e5_m_per_s": 3.32, "resistivity_times_mean_free_path_1e-16_ohm_m2": 20.6, "lowest_plasma_frequency_eV": 2.78, "highest_plasma_frequency_eV": 3.0, "resistivity_times_mean_free_path_along_best_axis_1e-16_ohm_m2": 19.4, "resistivity_times_mean_free_path_along_worst_axis_1e-16_ohm_m2": 23.6}, "structure": {"cell": {"a": 5.508, "c": 26.821}, "sites": [["La", "3a", 0, 0, 0], ["La", "3a", 0, 0, 0.1283], ["La", "3a", 0, 0, 0.5136], ["Pt", "3a", 0, 0, 0.3164], ["Pt", "3a", 0, 0, 0.8169], ["Pt", "9b", 0.1661, 0.8339, 0.4006], ["Pt", "9b", 0.1678, 0.8322, 0.9002], ["In", "3a", 0, 0, 0.6399]], "relaxed_in": "r²SCAN", "starting_structure": "a calculated one from the Alexandria database"}, "ground_state": {"method": "r²SCAN", "program": "dft", "energy_above_hull_meV_per_atom": 14, "magnetic_order": "none"}, "notes_on_the_results": {"notes": ["The plasma frequency is 3.00 eV in the ab plane and 2.78 along c, with a root mean square of 2.93. On their own k-mesh, these sums have 0.58 states per eV and atom at the Fermi level.", "The resistivity times λ is 19.4 × 10⁻¹⁶ Ω m² in the ab plane and 23.6 along c, with a harmonic mean of 20.6."]}, "run_times": {"this_property": ["r²SCAN single point with band energies (12 atoms, 196 k-points, bands at 42 k-points): 31 s on 4 vCPUs (AMD EPYC).", "r²SCAN single point with band energies, 6 runs (12 atoms, 196 k-points): from 16 s (bands at 98 k-points) to 57 s (bands at 320 k-points) on 16 vCPUs (AMD EPYC), summing to 3.9 min.", "BoltzTraP2, band interpolation and Boltzmann transport, 4 runs (12 atoms): from 3 s (7 bands, 42 irreducible k-points) to 5 s (8 bands, 663 irreducible k-points) on 4 vCPUs (AMD EPYC), summing to 16 s.", "Together these used 66 vCPU-minutes."]}}